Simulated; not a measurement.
{"formula": "Ca2Pt4Ga3Si", "space_group": "P-4m2", "property": "relaxed structure and formation energy", "method": {"name": "r²SCAN", "program": "our DFT code", "known_error": "On alloys and other crystals with few anions or none in our tests, it missed measured formation enthalpies by 0.05 eV per atom and volumes by 1.5% on average. Its competing phases and elements may have used any of our builds. Put on one zero, their energies agreed within 0.13 meV per atom in nine of ten, but about one magnetic run in fifty ended in another state."}, "notes": ["A learned potential took the relaxation's first steps, and DFT finished it. No distortion of lower symmetry was looked for, except any that an order of spins or orbitals brings, so the crystal may be unstable against one.", "The values with spin–orbit coupling rest on a further run, with no atom moved. All the others leave it out. In our tests on six compounds, our DFT code and VASP differed by 0.01 eV per atom on average in the coupling's effect on the formation energy.", "The hull is built from a list of measured and predicted phases of these elements, in the same method. Most of those were relaxed by a learned potential and then loosely by DFT, which in a few left the potential's cell as it was.", "In our tests the cohesive energies of 22 transition metals missed by 0.4 eV per atom on average, and a compound carries its elements' errors in proportion.", "The states at the Fermi level are averaged over about 0.1 eV.", "A label such as Pt1 counts that element's sites, in the structure's order.", "The formation energy is relative to fcc Ca, fcc Pt, α-Ga and diamond Si.", "Our list of phases has no other structure of this formula, so none was compared."], "values": {"formation_energy_eV_per_atom": -0.951, "energy_above_hull_meV_per_atom": 31, "cohesive_energy_eV_per_atom": 4.96, "band_gap_eV": 0.0, "states_at_fermi_level_per_eV_per_atom": 0.44, "unenhanced_sommerfeld_coefficient_mJ_per_K2_per_mol_of_atoms": 1.05, "density_g_per_cm3": 9.96, "volume_Å3_per_atom": 18.3, "magnetic_order": "none", "formation_energy_with_spin_orbit_eV_per_atom": -0.932, "band_gap_with_spin_orbit_eV": 0.0, "states_at_fermi_level_with_spin_orbit_per_eV_per_atom": 0.46, "dimensions_of_bonding": 3, "is_polar": false, "nearest_neighbours_Å": {"Pt–Ga": 2.48, "Pt–Si": 2.48, "Ca–Ga": 3.2}, "neighbours": {"Ca": "6 Ga (4 at 3.20 and 2 at 3.32 Å), 8 Pt (4 at 3.20 and 4 at 3.39 Å) and 2 Si at 3.32 Å", "Pt1 and Pt2": "4 Ga at 2.53 Å, 4 Pt at 2.95 Å and 4 Ca at 3.39 Å [distorted cuboctahedron]", "Pt3": "3 Ga (2 at 2.48 and 1 at 2.49 Å), 2 Si at 2.48 Å and 4 Ca at 3.20 Å", "Ga1": "4 Pt at 2.48 Å, 4 Si at 2.95 Å and 4 Ca at 3.32 Å [distorted cuboctahedron]", "Ga2": "5 Pt (1 at 2.49 and 4 at 2.53 Å) and 4 Ca at 3.20 Å", "Si": "4 Pt at 2.48 Å, 4 Ga at 2.95 Å and 4 Ca at 3.32 Å [distorted cuboctahedron]"}, "lowest_mixture_of_other_formulas": [{"formula": "CaPt2Ga2", "space_group": "P4/nmm", "share_of_atoms": 0.5, "formation_energy_eV_per_atom": -0.955, "structure_is_from": "OQMD"}, {"formula": "CaPt2GaSi", "space_group": "P4/nmm", "share_of_atoms": 0.5, "formation_energy_eV_per_atom": -1.009, "structure_is_from": "OQMD"}], "energy_above_that_mixture_meV_per_atom": 31}, "structure": {"cell": {"a": 4.169, "c": 10.526}, "sites": [["Ca", "2g", 0, 0.5, 0.2542], ["Pt", "1a", 0, 0, 0], ["Pt", "1b", 0.5, 0.5, 0], ["Pt", "2g", 0, 0.5, 0.627], ["Ga", "1c", 0.5, 0.5, 0.5], ["Ga", "2g", 0, 0.5, 0.8638], ["Si", "1d", 0, 0, 0.5]], "relaxed_in": "r²SCAN", "before_relaxation": {"source": "a calculated one from the Alexandria database", "space_group": "P-4m2", "cell": {"a": 4.198, "c": 10.645}, "sites": [["Ca", "2g", 0, 0.5, 0.255], ["Pt", "1a", 0, 0, 0], ["Pt", "1b", 0.5, 0.5, 0], ["Pt", "2g", 0, 0.5, 0.6268], ["Ga", "1c", 0.5, 0.5, 0.5], ["Ga", "2g", 0, 0.5, 0.8626], ["Si", "1d", 0, 0, 0.5]]}}, "notes_on_the_results": {"notes": ["No lower state came from starting with parallel or opposed spins. The first, coarse run had moments, which died in the relaxation."]}, "run_times": {"relaxation_and_ground_state": ["The learned potential PET-MAD, first guess at the structure, which DFT may not use (10 atoms): 14 s on 4 vCPUs (AMD EPYC).", "Our DFT code, r²SCAN single point, 8 runs (10 atoms): from 13 s (196 k-points, light settings) to 32 s (196 k-points, spin-polarised, light settings) on 4 vCPUs (AMD EPYC), summing to 2.9 min.", "Our DFT code, r²SCAN single point, 4 runs (20 atoms, spin-polarised, light settings): from 18 s (98 k-points) to 26 s (108 k-points) on 16 vCPUs (AMD EPYC), summing to 88 s.", "Our DFT code, r²SCAN relaxation, 3 runs (10 atoms): from 14 s (486 k-points, 4 steps) to 23 s (196 k-points, spin-polarised, 7 steps) on 16 vCPUs (AMD EPYC), summing to 58 s.", "Our DFT code, r²SCAN single point with band energies (10 atoms, 256 k-points, bands at 126 k-points): 15 s on 16 vCPUs (AMD EPYC).", "Our DFT code, r²SCAN single point with density of states (10 atoms, 147 k-points, 1,176-point k-mesh for the density of states): 34 s on 4 vCPUs (AMD EPYC).", "Our DFT code, r²SCAN+SOC single point with density of states (10 atoms, 147 k-points, 1,176-point k-mesh for the density of states): 39 s on 16 vCPUs (AMD EPYC).", "Together these used 68 vCPU-minutes."]}}